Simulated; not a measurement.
{"material": "Zr₂Si on 6H-SiC(000-1)", "family": "contacts to silicon carbide", "design": {"semiconductor": "6H-SiC", "face": "(000-1)", "contact": "Zr2Si"}, "name": "Zr₂Si on 6H-SiC(000-1)", "semiconductor": "6H-SiC", "semiconductor_face": "(000-1)", "contact": "Zr2Si", "contact_structure": "relaxed from COD 2310931", "contact_space_group": "I4/mcm", "spin": "none, so any magnetic order is left out", "terminating_element": null, "segregated_element": null, "method": "Periodic cells of alternating semiconductor and contact, each with two interfaces and its own orientation of the contact, which takes the strain. The learned potential PET-MAD chose each cell's endings and arrangement. Our DFT code then relaxed all but the semiconductor's middle in r²SCAN (PAW, 480 eV). A barrier joins r²SCAN's Fermi level to the bulk's HSE06 band edges through the electrostatic potential in that middle, with spin–orbit coupling in the valence edge. It is the named face's, and the interface energy is the mean of that face's and the opposite one's. The interface energy is against the bulk semiconductor and the strained contact, whose strain energy is the learned potential's, at the chemical potentials given, which are in the middle of any range that is left free, and against the pure element for any added atoms. That with no reservoir has each cell at the potentials that favour it least, of those that the two crystals allow. A relaxation has settled once its forces are under 0.12 eV/Å and the next step promises under 0.03 eV, or once they are under 0.35 eV/Å and two steps have gained under 0.03 eV.", "check_against_measurements": {"summary": "This method failed its comparison with measurements on such contacts. Against 8 published barriers of cleanly laid or reacted contacts on bare 6H-SiC, it was 0.39 eV off (root mean square), and 0.18 eV too high on average. Seven more, on oxygen-covered 3C-SiC, were 0.71 eV too low. Over all 15, the difference between two contacts was 0.51 eV off, which is worse than the 0.41 eV of predicting none, and had the right sign in only 12 of 23 pairs that differ by 0.2 eV or more. Most compounds, and interface energies, are unchecked. The calculated gaps are 0.11 to 0.14 eV under the measured ones in Hara's thesis (Kyoto University). So these values are this method's, and aren't known to be a real contact's.", "properties": {}}, "notes": ["on this polar face the barrier is rough, as the potential's slope in the semiconductor's middle is followed in a straight line to the face", "every interface is clean and at 0 K; the search lets the outer 3 to 4 Å of each crystal mix, which for a reactive metal can take up most or all of the contact, as that may be only 11 Å thick", "the search is short and can miss the lowest arrangement, and the barriers have no image lowering or band bending", "the k-mesh is shifted to leave out the zone's centre, so states at a band's very edge aren't sampled; a negative barrier means that the Fermi level lies in the band, and its size is rough", "VASP supplied the band edges' small steps from the k-mesh to the true extrema, and the spin–orbit shift", "the search could add or remove outer atoms, so the element that meets the contact needn't be the one that usually ends this face"], "electron_barrier_eV": 1.07, "hole_barrier_eV": 1.84, "hse06_band_gap_eV": 2.91, "interface_energy_J_per_m2": 1.47, "interface_energy_with_no_reservoir_J_per_m2": 1.61, "values_are": "means over the cells", "cells_without_a_result": 0, "barrier_standard_error_eV": 0.19, "barrier_standard_error_is": "from the 0.27 eV by which such a contact's cells usually scatter", "chemical_potentials_against_the_elements_eV": {"Si": -0.36, "C": -0.36, "Zr": -1.08}, "cells": [{"contact_face": "(110)", "contact_strains_percent": [0.7, -1.6], "area_angstrom2": 24.6, "formula": "C27Si33Zr14", "electron_barrier_eV": 1.0, "hole_barrier_eV": 1.9, "interface_energy_J_per_m2": 1.49, "rough_electron_barrier_at_the_opposite_face_eV": 1.11, "k_mesh": [6, 6, 1], "largest_force_eV_per_angstrom": 0.09, "relaxation_settled": true, "thickest_mixed_layer_angstrom": 0.0, "contact_atoms": 20, "contact_atoms_over_3.6_angstrom_from_the_semiconductors": 14, "structure_from_the_learned_potential": {"lattice_angstrom": [[4.615, 2.664, 0.0], [-4.615, 2.664, 0.0], [-2.314, -0.444, 38.363]], "species": ["Zr", "Si", "Si", "Zr", "Zr", "Zr", "Si", "Si", "Si", "C", "C", "C", "Si", "Si", "Si", "C", "C", "C", "Si", "Si", "Si", "C", "C", "C", "Si", "Si", "Si", "C", "C", "C", "Si", "Si", "Si", "C", "C", "C", "Si", "Si", "Si", "C", "C", "C", "Si", "Si", "Si", "C", "C", "C", "Si", "Si", "Si", "C", "C", "C", "Si", "Si", "Si", "C", "C", "C", "Zr", "Zr", "Zr", "Si", "Si", "Zr", "Zr", "Zr", "Zr", "Si", "Si", "Zr", "Zr", "Zr"], "cartesian_positions_angstrom": [[2.314, 2.219, -15.503], [0.004, 0.891, -14.687], [-2.302, 2.221, -14.688], [-0.002, 3.559, -13.502], [1.56, 0.915, -12.421], [3.068, 3.525, -12.419], [1.484, 4.415, -10.377], [-0.003, 1.84, -10.38], [-1.485, 4.413, -10.36], [-3.079, 3.555, -9.808], [3.076, 3.559, -9.808], [0.002, 3.554, -9.672], [-3.078, 3.555, -7.893], [-1.539, 0.893, -7.893], [0.001, 3.554, -7.82], [-0.001, 0.014, -7.256], [-1.549, 2.662, -7.255], [1.549, 2.66, -7.255], [-1.543, 2.662, -5.351], [0.002, 0.007, -5.351], [1.546, 2.662, -5.351], [1.539, 0.889, -4.721], [-1.536, 0.889, -4.721], [0.001, 3.552, -4.731], [1.538, 0.888, -2.831], [-1.538, 0.888, -2.831], [0.0, 3.553, -2.831], [0.0, 1.776, -2.204], [1.538, 4.441, -2.204], [-1.538, 4.441, -2.204], [0.0, 1.776, -0.317], [1.538, 4.441, -0.317], [-1.538, 4.441, -0.317], [-1.538, 2.664, 0.307], [0.0, 0.0, 0.307], [1.538, 2.664, 0.307], [-1.538, 2.664, 2.2], [0.0, 0.0, 2.2], [1.538, 2.664, 2.2], [0.0, 1.776, 2.831], [1.538, 4.441, 2.831], [-1.538, 4.441, 2.831], [0.0, 1.774, 4.718], [1.538, 4.439, 4.716], [-1.539, 4.439, 4.716], [1.539, 0.885, 5.35], [-1.539, 0.886, 5.349], [-0.0, 3.551, 5.348], [0.0, 3.552, 7.229], [3.074, 3.548, 7.229], [-3.075, 3.548, 7.231], [-0.001, -0.001, 7.855], [1.535, 2.66, 7.854], [-1.535, 2.659, 7.856], [1.497, 2.641, 9.743], [-1.495, 2.637, 9.744], [-0.003, 0.044, 9.744], [-3.065, 3.543, 10.389], [0.003, 3.572, 10.399], [3.058, 3.535, 10.4], [-3.068, 1.789, 12.024], [-1.547, 4.425, 12.028], [0.01, 1.77, 13.2], [0.006, 4.434, 14.268], [2.316, 3.109, 14.27], [-2.305, 3.108, 15.083], [0.737, 3.047, 16.62], [-0.728, 0.506, 16.62], [-2.306, 3.109, 18.097], [2.31, 3.108, 18.976], [0.002, 4.44, 18.977], [0.002, 1.776, 19.862], [-1.572, 4.381, 21.338], [-3.039, 1.839, 21.338]]}, "structure_relaxed_in_r2scan": {"lattice_angstrom": [[4.615, 2.664, 0.0], [-4.615, 2.664, 0.0], [-2.302, -0.449, 38.331]], "species": ["Zr", "Si", "Si", "Zr", "Zr", "Zr", "Si", "Si", "Si", "C", "C", "C", "Si", "Si", "Si", "C", "C", "C", "Si", "Si", "Si", "C", "C", "C", "Si", "Si", "Si", "C", "C", "C", "Si", "Si", "Si", "C", "C", "C", "Si", "Si", "Si", "C", "C", "C", "Si", "Si", "Si", "C", "C", "C", "Si", "Si", "Si", "C", "C", "C", "Si", "Si", "Si", "C", "C", "C", "Zr", "Zr", "Zr", "Si", "Si", "Zr", "Zr", "Zr", "Zr", "Si", "Si", "Zr", "Zr", "Zr"], "cartesian_positions_angstrom": [[2.323, 2.213, -15.501], [0.01, 0.882, -14.68], [-2.297, 2.217, -14.678], [0.01, 3.548, -13.54], [1.557, 0.927, -12.402], [3.055, 3.52, -12.402], [1.471, 4.407, -10.394], [-0.004, 1.85, -10.393], [-1.468, 4.4, -10.37], [-3.078, 3.554, -9.803], [3.075, 3.552, -9.803], [0.004, 3.549, -9.661], [-3.078, 3.554, -7.892], [-1.54, 0.889, -7.892], [0.001, 3.552, -7.821], [-0.001, 0.012, -7.248], [-1.549, 2.66, -7.248], [1.547, 2.659, -7.245], [-1.545, 2.661, -5.351], [0.0, 0.007, -5.351], [1.545, 2.661, -5.349], [1.538, 0.888, -4.716], [-1.538, 0.888, -4.716], [-0.0, 3.553, -4.727], [1.538, 0.888, -2.831], [-1.538, 0.888, -2.831], [0.0, 3.553, -2.831], [0.0, 1.776, -2.204], [1.538, 4.441, -2.204], [-1.538, 4.441, -2.204], [0.0, 1.776, -0.317], [1.538, 4.441, -0.317], [-1.538, 4.441, -0.317], [-1.538, 2.664, 0.307], [0.0, 0.0, 0.307], [1.538, 2.664, 0.307], [-1.538, 2.664, 2.2], [0.0, 0.0, 2.2], [1.538, 2.664, 2.2], [0.0, 1.776, 2.831], [1.538, 4.441, 2.831], [-1.538, 4.441, 2.831], [-0.002, 1.778, 4.719], [1.536, 4.442, 4.716], [-1.541, 4.443, 4.716], [1.538, 0.889, 5.346], [-1.543, 0.89, 5.348], [-0.004, 3.556, 5.348], [-0.006, 3.559, 7.234], [3.069, 3.555, 7.234], [-3.082, 3.556, 7.232], [-0.005, 0.011, 7.854], [1.527, 2.664, 7.855], [-1.543, 2.668, 7.86], [1.5, 2.645, 9.749], [-1.496, 2.64, 9.754], [-0.002, 0.039, 9.749], [-3.067, 3.545, 10.41], [0.003, 3.586, 10.382], [3.051, 3.532, 10.383], [-3.024, 1.772, 12.054], [-1.526, 4.398, 12.053], [0.036, 1.751, 13.39], [0.024, 4.423, 14.298], [2.333, 3.09, 14.304], [-2.29, 3.095, 15.114], [0.751, 3.016, 16.632], [-0.7, 0.504, 16.63], [-2.285, 3.096, 18.109], [2.329, 3.098, 18.977], [0.021, 4.428, 18.973], [0.024, 1.762, 19.868], [-1.557, 4.359, 21.318], [-3.021, 1.836, 21.32]]}}, {"contact_face": "(112)", "contact_strains_percent": [-1.0, -1.6], "area_angstrom2": 49.2, "formula": "C54Si68Zr22", "electron_barrier_eV": 1.14, "hole_barrier_eV": 1.77, "interface_energy_J_per_m2": 1.45, "rough_electron_barrier_at_the_opposite_face_eV": 0.99, "k_mesh": [6, 4, 1], "largest_force_eV_per_angstrom": 0.115, "relaxation_settled": true, "thickest_mixed_layer_angstrom": 0.1, "contact_atoms": 34, "contact_atoms_over_3.6_angstrom_from_the_semiconductors": 20, "structure_from_the_learned_potential": {"lattice_angstrom": [[4.615, 2.664, 0.0], [-4.615, 7.993, 0.0], [-3.307, 1.636, 36.411]], "species": ["Si", "Si", "Zr", "Zr", "Zr", "Zr", "Si", "Si", "Si", "Zr", "Zr", "Si", "Si", "Si", "Si", "Si", "Si", "C", "C", "C", "C", "C", "C", "Si", "Si", "Si", "Si", "Si", "Si", "C", "C", "C", "C", "C", "C", "Si", "Si", "Si", "Si", "Si", "Si", "C", "C", "C", "C", "C", "C", "Si", "Si", "Si", "Si", "Si", "Si", "C", "C", "C", "C", "C", "C", "Si", "Si", "Si", "Si", "Si", "Si", "C", "C", "C", "C", "C", "C", "Si", "Si", "Si", "Si", "Si", "Si", "C", "C", "C", "C", "C", "C", "Si", "Si", "Si", "Si", "Si", "Si", "C", "C", "C", "C", "C", "C", "Si", "Si", "Si", "Si", "Si", "Si", "C", "C", "C", "C", "C", "C", "Si", "Si", "Si", "Si", "Si", "Si", "C", "C", "C", "C", "C", "C", "Zr", "Zr", "Si", "Si", "Si", "Zr", "Zr", "Zr", "Zr", "Si", "Si", "Zr", "Zr", "Si", "Si", "Zr", "Zr", "Zr", "Zr", "Si", "Si", "Zr", "Zr", "Zr", "Zr"], "cartesian_positions_angstrom": [[0.05, 0.948, -14.94], [-2.231, 4.901, -14.94], [1.956, 2.972, -14.957], [0.472, 5.542, -14.96], [0.01, 8.89, -14.21], [-1.029, 2.958, -13.198], [1.113, 6.945, -12.666], [3.49, 2.822, -12.662], [1.274, 4.299, -12.607], [-1.508, 6.164, -12.536], [1.503, 0.941, -12.535], [-3.08, 7.104, -10.454], [-1.524, 4.345, -10.401], [-0.077, 1.837, -10.404], [3.107, 1.844, -10.392], [0.071, 7.103, -10.393], [1.511, 4.428, -10.294], [-1.516, 6.194, -9.874], [1.529, 0.922, -9.875], [0.01, 8.89, -9.794], [1.552, 6.201, -9.699], [3.067, 3.578, -9.7], [-0.006, 3.55, -9.661], [-1.531, 6.209, -7.927], [1.532, 0.901, -7.927], [0.005, 8.886, -7.896], [3.075, 3.56, -7.831], [1.541, 6.215, -7.831], [-0.007, 3.55, -7.808], [-1.544, 7.993, -7.307], [-4.603, 7.995, -7.27], [-3.07, 5.342, -7.27], [1.541, 2.654, -7.238], [-0.01, 5.338, -7.238], [3.071, 5.328, -7.204], [-3.073, 5.337, -5.359], [-1.54, 7.992, -5.377], [-1.54, 2.664, -5.326], [-0.005, 5.337, -5.343], [0.009, 0.0, -5.359], [1.542, 2.657, -5.343], [-0.003, 8.881, -4.737], [1.543, 0.882, -4.724], [1.536, 6.225, -4.719], [-1.542, 6.223, -4.724], [3.082, 3.547, -4.719], [0.004, 3.555, -4.716], [0.0, 8.882, -2.831], [1.538, 0.888, -2.831], [1.538, 6.217, -2.831], [-1.538, 6.217, -2.831], [3.077, 3.553, -2.831], [0.0, 3.553, -2.831], [-1.538, 9.77, -2.204], [0.0, 1.776, -2.204], [0.0, 7.105, -2.204], [-3.077, 7.105, -2.204], [1.538, 4.441, -2.204], [-1.538, 4.441, -2.204], [-1.538, 9.77, -0.317], [0.0, 1.776, -0.317], [0.0, 7.105, -0.317], [-3.077, 7.105, -0.317], [1.538, 4.441, -0.317], [-1.538, 4.441, -0.317], [-3.077, 5.329, 0.307], [-1.538, 7.993, 0.307], [-1.538, 2.664, 0.307], [0.0, 5.329, 0.307], [0.0, 0.0, 0.307], [1.538, 2.664, 0.307], [-3.077, 5.329, 2.2], [-1.538, 7.993, 2.2], [-1.538, 2.664, 2.2], [0.0, 5.329, 2.2], [0.0, 0.0, 2.2], [1.538, 2.664, 2.2], [-1.538, 9.77, 2.831], [0.0, 1.776, 2.831], [0.0, 7.105, 2.831], [-3.077, 7.105, 2.831], [1.538, 4.441, 2.831], [-1.538, 4.441, 2.831], [-1.536, 9.767, 4.715], [0.003, 1.776, 4.716], [-0.005, 7.1, 4.721], [-3.076, 7.101, 4.721], [1.539, 4.441, 4.715], [-1.54, 4.44, 4.721], [-0.0, 8.875, 5.349], [1.543, 0.886, 5.345], [1.534, 6.217, 5.349], [-1.543, 6.212, 5.366], [3.078, 3.55, 5.335], [0.002, 3.554, 5.344], [3.078, 3.55, 7.213], [1.532, 6.214, 7.233], [-0.003, 8.873, 7.234], [1.544, 0.887, 7.229], [0.005, 3.553, 7.228], [-1.546, 6.209, 7.262], [-1.537, 2.666, 7.825], [-4.611, 7.989, 7.827], [1.542, 2.663, 7.854], [-0.0, 5.327, 7.877], [-1.537, 7.988, 7.878], [1.521, 7.98, 7.896], [-1.493, 2.656, 9.7], [0.018, 0.038, 9.703], [1.54, 2.662, 9.751], [-1.514, 8.01, 9.778], [0.03, 5.334, 9.778], [1.518, 7.977, 9.808], [3.106, 3.566, 10.313], [0.011, 3.537, 10.396], [1.535, 0.898, 10.398], [-1.551, 6.204, 10.417], [-0.002, 8.961, 10.433], [1.61, 6.17, 10.432], [-2.895, 7.228, 12.155], [-1.334, 4.525, 12.157], [3.418, 3.755, 12.18], [1.273, 5.362, 12.27], [-0.868, 9.073, 12.271], [1.144, 2.427, 12.678], [0.156, 7.19, 13.894], [2.843, 5.12, 14.516], [4.32, 2.562, 14.512], [0.129, 4.454, 14.53], [-2.228, 8.534, 14.528], [-2.231, 5.811, 15.208], [1.344, 2.546, 16.079], [-1.006, 3.851, 16.824], [-3.314, 7.852, 16.822], [-0.585, 8.451, 16.83], [0.876, 5.92, 16.833], [3.552, 3.822, 17.564], [-2.077, 5.9, 18.429], [0.173, 9.87, 19.158], [2.487, 5.864, 19.16], [0.606, 3.794, 19.168], [2.054, 1.287, 19.169], [0.128, 7.173, 19.902], [3.715, 3.915, 20.777]]}, "structure_relaxed_in_r2scan": {"lattice_angstrom": [[4.615, 2.664, 0.0], [-4.615, 7.993, 0.0], [-3.314, 1.634, 36.369]], "species": ["Si", "Si", "Zr", "Zr", "Zr", "Zr", "Si", "Si", "Si", "Zr", "Zr", "Si", "Si", "Si", "Si", "Si", "Si", "C", "C", "C", "C", "C", "C", "Si", "Si", "Si", "Si", "Si", "Si", "C", "C", "C", "C", "C", "C", "Si", "Si", "Si", "Si", "Si", "Si", "C", "C", "C", "C", "C", "C", "Si", "Si", "Si", "Si", "Si", "Si", "C", "C", "C", "C", "C", "C", "Si", "Si", "Si", "Si", "Si", "Si", "C", "C", "C", "C", "C", "C", "Si", "Si", "Si", "Si", "Si", "Si", "C", "C", "C", "C", "C", "C", "Si", "Si", "Si", "Si", "Si", "Si", "C", "C", "C", "C", "C", "C", "Si", "Si", "Si", "Si", "Si", "Si", "C", "C", "C", "C", "C", "C", "Si", "Si", "Si", "Si", "Si", "Si", "C", "C", "C", "C", "C", "C", "Zr", "Zr", "Si", "Si", "Si", "Zr", "Zr", "Zr", "Zr", "Si", "Si", "Zr", "Zr", "Si", "Si", "Zr", "Zr", "Zr", "Zr", "Si", "Si", "Zr", "Zr", "Zr", "Zr"], "cartesian_positions_angstrom": [[0.008, 0.936, -14.892], [-2.263, 4.87, -14.892], [1.918, 2.928, -14.955], [0.418, 5.528, -14.955], [-0.025, 8.868, -14.219], [-1.019, 2.966, -13.203], [1.1, 6.93, -12.701], [3.473, 2.818, -12.701], [1.273, 4.288, -12.618], [-1.528, 6.166, -12.521], [1.497, 0.924, -12.521], [-3.076, 7.107, -10.465], [-1.501, 4.327, -10.425], [-0.081, 1.867, -10.425], [3.125, 1.841, -10.407], [0.079, 7.117, -10.406], [1.514, 4.428, -10.305], [-1.514, 6.187, -9.872], [1.524, 0.925, -9.872], [0.018, 8.893, -9.789], [1.558, 6.204, -9.698], [3.074, 3.578, -9.698], [0.008, 3.558, -9.642], [-1.528, 6.206, -7.928], [1.533, 0.904, -7.928], [0.011, 8.889, -7.899], [3.079, 3.563, -7.838], [1.548, 6.216, -7.838], [-0.002, 3.553, -7.808], [-1.54, 7.993, -7.303], [-4.602, 7.998, -7.261], [-3.068, 5.34, -7.261], [1.547, 2.656, -7.228], [-0.004, 5.342, -7.228], [3.076, 5.33, -7.196], [-3.071, 5.337, -5.362], [-1.54, 7.993, -5.38], [-1.539, 2.665, -5.328], [-0.004, 5.338, -5.344], [0.009, 0.001, -5.362], [1.544, 2.657, -5.344], [-0.002, 8.881, -4.733], [1.543, 0.884, -4.721], [1.537, 6.225, -4.714], [-1.54, 6.225, -4.721], [3.083, 3.549, -4.714], [0.005, 3.556, -4.712], [0.0, 8.882, -2.831], [1.538, 0.888, -2.831], [1.538, 6.217, -2.831], [-1.538, 6.217, -2.831], [3.077, 3.553, -2.831], [0.0, 3.553, -2.831], [-1.538, 9.77, -2.204], [0.0, 1.776, -2.204], [0.0, 7.105, -2.204], [-3.077, 7.105, -2.204], [1.538, 4.441, -2.204], [-1.538, 4.441, -2.204], [-1.538, 9.77, -0.317], [0.0, 1.776, -0.317], [0.0, 7.105, -0.317], [-3.077, 7.105, -0.317], [1.538, 4.441, -0.317], [-1.538, 4.441, -0.317], [-3.077, 5.329, 0.307], [-1.538, 7.993, 0.307], [-1.538, 2.664, 0.307], [0.0, 5.329, 0.307], [0.0, 0.0, 0.307], [1.538, 2.664, 0.307], [-3.077, 5.329, 2.2], [-1.538, 7.993, 2.2], [-1.538, 2.664, 2.2], [0.0, 5.329, 2.2], [0.0, 0.0, 2.2], [1.538, 2.664, 2.2], [-1.538, 9.77, 2.831], [0.0, 1.776, 2.831], [0.0, 7.105, 2.831], [-3.077, 7.105, 2.831], [1.538, 4.441, 2.831], [-1.538, 4.441, 2.831], [-1.534, 9.77, 4.718], [0.004, 1.778, 4.72], [-0.002, 7.104, 4.724], [-3.074, 7.104, 4.724], [1.541, 4.443, 4.718], [-1.537, 4.442, 4.724], [0.003, 8.878, 5.346], [1.546, 0.889, 5.343], [1.538, 6.219, 5.346], [-1.54, 6.215, 5.362], [3.08, 3.553, 5.336], [0.006, 3.557, 5.343], [3.083, 3.555, 7.222], [1.539, 6.219, 7.238], [0.004, 8.879, 7.238], [1.55, 0.894, 7.234], [0.013, 3.557, 7.234], [-1.539, 6.215, 7.263], [-1.529, 2.67, 7.828], [-4.604, 7.996, 7.827], [1.55, 2.669, 7.856], [0.008, 5.333, 7.872], [-1.53, 7.995, 7.872], [1.527, 7.985, 7.891], [-1.478, 2.66, 9.71], [0.028, 0.05, 9.71], [1.556, 2.672, 9.763], [-1.507, 8.012, 9.776], [0.034, 5.343, 9.776], [1.532, 7.987, 9.808], [3.122, 3.576, 10.321], [0.026, 3.551, 10.393], [1.552, 0.908, 10.393], [-1.544, 6.211, 10.405], [0.004, 8.963, 10.43], [1.614, 6.176, 10.43], [-2.896, 7.227, 12.174], [-1.34, 4.532, 12.174], [3.38, 3.722, 12.211], [1.261, 5.375, 12.278], [-0.866, 9.058, 12.278], [1.082, 2.398, 12.727], [0.163, 7.196, 13.922], [2.839, 5.131, 14.514], [4.329, 2.552, 14.515], [0.133, 4.445, 14.526], [-2.235, 8.546, 14.526], [-2.213, 5.824, 15.183], [1.321, 2.536, 16.095], [-1.026, 3.848, 16.836], [-3.33, 7.84, 16.836], [-0.602, 8.434, 16.831], [0.854, 5.914, 16.831], [3.516, 3.802, 17.553], [-2.086, 5.897, 18.435], [0.151, 9.859, 19.128], [2.463, 5.853, 19.128], [0.585, 3.786, 19.151], [2.037, 1.272, 19.15], [0.116, 7.168, 19.894], [3.666, 3.889, 20.775]]}}], "notes_on_the_results": {"notes": ["the search could add or remove atoms at the chemical potentials given, as if from a reservoir, and the interface energy includes what that gained; had the two crystals been their only source, with pure elements left over, the same cells would give 1.61 J/m², or less if those elements reacted in turn"]}, "run_times": ["structure search with the learned potential PET-MAD, 3 runs (74 to 163 atoms): 389 to 744 s each on 16 vCPUs (AMD EPYC).", "r²SCAN relaxation in our DFT code, 2 runs (74 to 144 atoms): 80 to 83 s each on 16 vCPUs (AMD EPYC).", "r²SCAN single point in our DFT code (74 atoms): 156 s on 16 vCPUs (Intel Xeon).", "r²SCAN single point in our DFT code (144 atoms): 102 s on 16 vCPUs (AMD EPYC)."]}